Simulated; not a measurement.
{"formula": "C2H3ClOS", "space_group": "Pnma", "property": "relaxed structure and formation energy", "method": {"name": "r²SCAN+rVV10", "program": "dft", "known_error": "On molecular and organic crystals with hydrogen in our tests, none with a Hubbard U, it put 14 formation energies 0.1 eV per atom below their measured enthalpies, and made volumes 5% too small, on average. Its competing phases and elements may have used any of our builds. Put on one zero, their energies agreed within 0.13 meV per atom in nine of ten, but about one magnetic run in fifty ended in another state."}, "notes": ["The hull is built from a list of measured and predicted phases of these elements, in the same method. Most of those were relaxed by a learned potential and then loosely by DFT, which in a few left the potential's cell as it was.", "The formation energy leaves out zero-point energy, which matters with so much hydrogen.", "The cohesive energy is relative to free atoms, and not to free molecules.", "An organic compound can lie far above the hull and still keep, since its bonds change only over high barriers.", "The groups are judged by their atoms' distances, and leave out bonds to metals.", "A label such as C1 counts that element's sites, in the structure's order.", "The formation energy is relative to graphite, H₂ molecules, O₂ molecules, orthorhombic S₈ and Cl₂ molecules.", "Our list of phases has no other structure of this formula, so none was compared.", "In a crystal of molecules, the gap in r²SCAN+rVV10 was typically 35 to 45% narrower than by G₀W₀ in our tests."], "values": {"formation_energy_eV_per_atom": -0.391, "energy_above_hull_meV_per_atom": 214, "cohesive_energy_eV_per_atom": 4.1, "band_gap_eV": 4.18, "gap_is_direct": true, "least_direct_gap_eV": 4.18, "density_g_per_cm3": 1.71, "volume_Å3_per_atom": 13.46, "magnetic_order": "none", "covalent_groups_of_non_metals_per_formula_unit": {"C2H3ClOS": 1}, "dimensions_of_bonding": 0, "is_polar": false, "nearest_neighbours_Å": {"C–H": 1.09, "C–O": 1.19, "C–S": 1.73, "C–Cl": 1.8}, "neighbours": {"C1": "1 O at 1.19 Å, 1 S at 1.73 Å and 1 Cl at 1.80 Å", "C2": "3 H at 1.09 Å and 1 S at 1.80 Å", "H1 and H2": "1 C at 1.09 Å", "O": "1 C at 1.19 Å", "S": "2 C at 1.73 and 1.80 Å (99° apart)", "Cl": "1 C at 1.80 Å"}, "lowest_mixture_of_other_formulas": [{"formula": "(H3O)Cl", "space_group": "R3m", "share_of_atoms": 0.625, "formation_energy_eV_per_atom": -0.969, "structure_is_from": "the Materials Project"}, {"formula": "C", "share_of_atoms": 0.25}, {"formula": "S", "share_of_atoms": 0.125}], "energy_above_that_mixture_meV_per_atom": 214}, "measured": ["Measured at 150 K: a = 6.117 Å, b = 6.667 Å and c = 11.315 Å (Romano et al., New Journal of Chemistry, 2003; COD 7050457). The relaxed volume is 6.7% smaller. In the measured cell, the relaxed fractional coordinates put every atom but H within 0.06 Å of its measured place, and every H within 0.24 Å. A measured place of H is often rough, above all where it was found with X-rays, which hardly see H and put it too near the atom that it is bonded to.", "Measured: volume 14.42 Å³/atom (150 K, diffraction)."], "structure": {"cell": {"a": 6.079, "b": 6.38, "c": 11.102}, "sites": [["C", "4c", 0.0724, 0.25, 0.0119], ["C", "4c", 0.4147, 0.25, 0.8583], ["H", "4c", 0.0933, 0.25, 0.6478], ["H", "8d", 0.1522, 0.6093, 0.3168], ["O", "4c", 0.4543, 0.25, 0.5739], ["S", "4c", 0.356, 0.25, 0.0174], ["Cl", "4c", 0.46, 0.25, 0.3382]], "relaxed_in": "r²SCAN+rVV10", "before_relaxation": {"source": "a measured one from the Crystallography Open Database", "space_group": "Pnma", "cell": {"a": 6.117, "b": 6.667, "c": 11.315}, "sites": [["C", "4c", 0.0719, 0.25, 0.013], ["C", "4c", 0.4127, 0.25, 0.8626], ["H", "4c", 0.065, 0.25, 0.645], ["H", "8d", 0.146, 0.639, 0.3277], ["O", "4c", 0.4558, 0.25, 0.5694], ["S", "4c", 0.3534, 0.25, 0.0182], ["Cl", "4c", 0.4624, 0.25, 0.3407]]}}, "notes_on_the_results": {"notes": ["DFT reaches this structure both by itself and after a learned potential has taken the relaxation's first steps. No distortion of lower symmetry was looked for, except any that an order of spins or orbitals brings, so the crystal may be unstable against one.", "Its volume ends 7% smaller than in the measured structure from which it began. The calculation leaves out thermal and zero-point expansion.", "The strongest bonds, judged by their lengths, form separate C₂H₃OSCl groups, and the shortest contact between those is H–O at 2.34 Å. Between atoms other than H it is C–O at 3.17 Å.", "The relaxed crystal is itself among the listed phases, and the Materials Project or the COD lists a sample in its space group.", "No moments survive from a start with parallel spins.", "The band gap is direct, at a point near k = (0.42, 0, 0). The conduction bands are as low at the zone-boundary point k = (0, 0.5, 0.5), to within 0.01 eV. Here k is in the reciprocal axes of the conventional cell."]}, "run_times": {"relaxation_and_ground_state": ["The learned potential PET-MAD, first guess at the structure, which DFT may not use (32 atoms): 15 s on 4 vCPUs (AMD EPYC).", "r²SCAN+rVV10 single point, 2 runs (32 atoms, 24 k-points, spin-polarised): 9 to 12 s each on 16 vCPUs (Intel Xeon).", "r²SCAN+rVV10 relaxation, 4 runs (32 atoms): from 18 s (18 k-points, 6 steps) to 33 s (24 k-points, 12 steps) on 16 vCPUs (Intel Xeon), summing to 95 s.", "r²SCAN+rVV10 single point with band energies, 3 runs (32 atoms, 24 k-points): from 11 s (bands at 34 k-points) to 17 s (bands at 59 k-points) on 16 vCPUs (Intel Xeon), summing to 41 s.", "Together these used 43 vCPU-minutes."]}}